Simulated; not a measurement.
{"step": "AlHF2* → AlF2* + H*", "face": "IrAl(110)", "about": "Part of a network of reactions for the thermal atomic layer deposition of IrAl on itself. The slab was cut from the crystal at rev-vdW-DF2's lattice (a = 3.006 Å), and is 6.5 Å thick, with its lowest 50% of atoms held and Al and Ir outermost. In rev-vdW-DF2 it had the lowest surface energy, by only 1 to 3%, of 8 endings of 5 low-index faces that aren't polar, each in its smallest cell, at chemical potentials midway between those of the film's equilibria with its two neighbouring solids. In rev-vdW-DF2's tests of this slab with Cl, CO and an adatom, a finer k-mesh than the energies' moved an energy of adsorption by up to 0.04 eV (2.2%), a wider cell (where the site was the same) by 0.02 eV (1.0%), and more held layers by 0.08 eV (4.1%), where the percentages are of those energies' mean size.", "method": "Plane-wave PAW DFT in our DFT code. rev-vdW-DF2 made the structures and vibrations, from starts that learned potentials proposed, and r²SCAN+rVV10, optB88-vdW and RPBE are single points on those structures. optB88-vdW is close kin to rev-vdW-DF2, so their agreement shows little, and RPBE has no dispersion, so it binds large fragments too weakly. A star marks what is adsorbed. Each fragment is alone in its cell on a clean face, where a film that grows is crowded and rough. Energies are electronic, with no zero-point energy unless they say so. The slab is Al32Ir32, with its lowest 32 atoms held, in a cell of 1.02 nm² by 22.5 Å, with a dipole correction. Its k-mesh is 2×2 shifted for structures and 3×3 for energies, which are extrapolated from a Gaussian smearing of 0.2 eV. Each energy had a search for lower electronic states. rev-vdW-DF2's also tested for a magnet, and the other methods have spin only where it found one. Wavenumbers are with the slab held still, so by the reduced mass the stretch of a bond to one of its atoms is too low, by up to about half where that atom is much the lighter. Reactants and products are each at their lowest found, and apart, from runs that aren't among those timed here. Free molecules and solids were relaxed in rev-vdW-DF2 too, in cells and meshes of their own, and each method has one cutoff for them and the slab. Atoms count as bonded within 1.22 times the sum of their covalent radii plus 0.1 Å, and hollows of different stacking aren't told apart.", "search": "The learned potential PET-MAD began 18 scans and 40 guesses with the bonds half made, and refined the lowest, which it also tried at 24 other places. Another learned potential climbed from 32 copies of the lowest tops. DFT tried 1 of the lowest paths, and a lower one may exist. Moves between sites and conformers are taken to be faster than the step. One calculator jumped between all these structures, which is the likely cause of any warning on its trajectory's energy.", "known_errors": ["Against 15 barriers of small molecules on Ru, Rh, Ir and NiAl, derived from measurements (three are those of functionals that match molecular beams, one of them RPBE), the mean absolute error was 0.41 eV (46% of the mean size) in rev-vdW-DF2, 0.50 (55%) in r²SCAN+rVV10, 0.35 (39%) in optB88-vdW and 0.16 (18%) in RPBE. On average rev-vdW-DF2 put the 7 from the gas 0.56 eV (77%) too low, the 5 splittings on the surface 0.29 eV (31%) too low and the 3 recombinations 0.28 eV (22%) too high. In rev-vdW-DF2, 29 differences between them of over 0.2 eV (0.87 on average) were 58% off, and 86% had the right sign. So rev-vdW-DF2 missed our pass mark (0.2 eV and 25%, with differences under 50% off and 85% right in sign). RPBE met it. Trends between faces are barely tested. No measured case had a halogen, a precursor or a large ligand, or was on Mo or a silicide.", "In all 26 whole reactions that were checked against tabulated enthalpies (of metal halides, carbonyls and RuO₄), all four methods put the way from the gaseous precursor to the film too far uphill, by a mean 1.6 to 1.9 eV a molecule (47% to 57% of the mean size). Their spread doesn't show this error, and how it's shared among the steps is unknown.", "A random 162 steps were searched again on PET-MAD alone, about three times as hard and from another seed. In rev-vdW-DF2 its top was over 0.1 eV lower (about 14% of a typical barrier) in 24, and that much higher in 11. Only 10 of the lower ones were converged saddles that lead to the products, and those were at most 0.5 eV lower.", "As a test of the program alone, VASP made r²SCAN+rVV10 single points on the same structures for 1099 steps of smaller fragments without spin. Its barriers differed from our DFT code's by a mean 0.004 eV (0.6% of their mean size), and by at most 0.03."], "outcome": "The top is a saddle that was converged on DFT's forces, with a negative curvature along its mode. DFT relaxations from its two sides gave the structures before and after it. Those could stop at 0.05 eV/Å, so either may be a shelf and no true minimum. The Al–H distance is already 2.08 Å in the minimum before this saddle, as such a bond is stretched in the reactant too.", "top_above_the_reactants_eV": {"rev-vdW-DF2": 0.19, "r²SCAN+rVV10": 0.23, "optB88-vdW": 0.22, "RPBE": 0.19, "range": "0.04 eV, 19% of their mean size (0.04 eV without RPBE)"}, "top_above_the_free_molecule_eV": {"rev-vdW-DF2": -2.85, "r²SCAN+rVV10": -3.3, "optB88-vdW": -2.76, "RPBE": -2.29, "range": "1.01 eV, 36% of their mean size (0.54 eV without RPBE)", "signs": "agree"}, "reaction_energy_eV": {"rev-vdW-DF2": 0.03, "r²SCAN+rVV10": 0.09, "optB88-vdW": 0.02, "RPBE": 0.03, "range": "0.07 eV, of values near zero (0.07 eV without RPBE)", "signs": "too near zero to tell"}, "rates": {"about": "By transition-state theory, at kT/h over the highest in free energy of the top and the two sides, with no tunnelling, diffusion or count of equivalent paths. Where two fragments meet, a constant is per site, and is to be multiplied by both coverages. The adsorbate's atoms vibrate harmonically on a rigid slab, with imaginary modes and those under 50 cm⁻¹ raised to that, which understates the entropy of what is loosely bound.", "°C": [200, 300, 400], "forward": {"rev-vdW-DF2_zero_point_change_to_the_top_eV": -0.07, "rev-vdW-DF2_prefactor_over_the_top_at_300_°C_per_s": "1.0e+13", "log10_rate_constant_per_s": {"rev-vdW-DF2": [11.7, 12.0, 12.2], "r²SCAN+rVV10": [11.3, 11.7, 11.9], "optB88-vdW": [11.4, 11.7, 12.0], "RPBE": [11.7, 11.9, 12.2], "range": [0.4, 0.3, 0.3], "range_without_RPBE": [0.4, 0.3, 0.3]}}, "backward": {"rev-vdW-DF2_zero_point_change_to_the_top_eV": -0.05, "rev-vdW-DF2_prefactor_over_the_top_at_300_°C_per_s": "3.4e+12", "log10_rate_constant_per_s": {"rev-vdW-DF2": [11.3, 11.5, 11.7], "r²SCAN+rVV10": [11.6, 11.8, 11.9], "optB88-vdW": [11.0, 11.3, 11.5], "RPBE": [11.3, 11.6, 11.7], "range": [0.6, 0.5, 0.4], "range_without_RPBE": [0.6, 0.5, 0.4]}}, "from_the_gas": {"about": "Of an ideal gas that is trapped at every collision, and then either leaves or takes this step, on 15 sites a nm².", "collisions_per_site_and_s_at_10_Pa": [9900.0, 9000.0, 8300.0], "log10_chance_per_collision": {"rev-vdW-DF2": [0.0, 0.0, 0.0], "r²SCAN+rVV10": [0.0, 0.0, 0.0], "optB88-vdW": [0.0, 0.0, 0.0], "RPBE": [0.0, 0.0, 0.0], "range": [0.0, 0.0, 0.0], "range_without_RPBE": [0.0, 0.0, 0.0]}}}, "in_rev-vdW-DF2": {"apart": {"AlHF2*": "Al to 2 Al and 2 Ir; F to 1 Al; H to 1 Ir", "AlF2*": "Al to 2 Al and 2 Ir; F to 1 Al", "H*": "H to 1 Ir"}, "along_the_path": {"before": {"eV_against_the_top_on_the_structures_mesh": -0.23, "parting_Al1–H4_Å": 2.08, "bonded": "Al to 2 Al and 2 Ir; F to 1 Al; H to 1 Ir"}, "top": {"eV_against_the_top_on_the_structures_mesh": 0.0, "parting_Al1–H4_Å": 3.06, "bonded": "Al to 2 Al and 2 Ir; F to 1 Al; H to 1 Ir"}, "after": {"eV_against_the_top_on_the_structures_mesh": 0.0, "parting_Al1–H4_Å": 3.16, "bonded": "Al to 2 Al and 2 Ir; F to 1 Al; H to 2 Ir"}}, "at_the_top": {"bonds_to_the_slab_Å": {"Al1–Ir(s)": [2.49, 2.56], "Al1–Al(s)": [2.71, 3.01], "F2–Al(s)": [1.92], "H4–Ir(s)": [1.74]}, "own_bonds_Å": {"Al1–F2": 1.81, "Al1–F3": 1.66}, "bader_charge_e": 0.26, "bader_charges_e": {"Al1": 2.26, "F2": -0.95, "F3": -0.87, "H4": -0.18}, "work_function_eV": {"clean": 5.22, "with_it": 5.71}, "d_band_centre_of_the_bonded_atoms_when_clean_eV": -1.69, "largest_move_of_a_slab_atom_Å": 0.26, "wavenumbers_cm-1": "86i 83 94 145 188 193 246 334 356 527 828 1444", "structure_Å": "Al1 0.00 0.00 1.88; F2 1.41 -1.10 2.10; F3 -0.64 0.41 3.35; H4 -1.57 -2.48 0.98; Al(s) -1.92 1.28 -0.06; Al(s) 1.71 -1.29 0.22; Ir(s) 0.71 1.22 -0.18; Ir(s) -1.05 -1.22 -0.11"}}, "notes": ["No barrier was sought between the gas and its adsorbed state."], "doubts": ["Some of these results are doubtful; see the notes after them."], "notes_on_the_results": {"doubts": ["AlHF2* is 0.96 eV higher in rev-vdW-DF2 in the lowest pose found with no bond past the usual limit."]}, "run_times": ["a search for a fragment's poses with the learned potential PET-MAD (68 atoms): 268 s on 16 vCPUs (AMD EPYC).", "a search for a step's saddles with the learned potential PET-MAD (68 atoms): 750 s on 16 vCPUs (AMD EPYC).", "rev-vdW-DF2 search for a saddle and its ends in our DFT code, with the learned potential PET-MAD choosing the steps, 4 runs (68 atoms): 108 to 304 s each on 16 vCPUs (AMD EPYC, Intel Xeon).", "rev-vdW-DF2 relaxation of a slab in our DFT code (64 atoms): 18 s on 16 vCPUs (AMD EPYC).", "rev-vdW-DF2 single point on a slab in our DFT code, with a search for lower electronic states, 3 runs (64 to 68 atoms): 18 to 173 s each on 16 vCPUs (AMD EPYC).", "r²SCAN+rVV10 single point on a slab in our DFT code, with a search for lower electronic states, 2 runs (64 to 68 atoms): 67 to 99 s each on 16 vCPUs (AMD EPYC).", "optB88-vdW single point on a slab in our DFT code, with a search for lower electronic states, 2 runs (64 to 68 atoms): 24 to 78 s each on 16 vCPUs (AMD EPYC, Intel Xeon).", "RPBE single point on a slab in our DFT code, with a search for lower electronic states, 2 runs (64 to 68 atoms): 18 to 88 s each on 16 vCPUs (AMD EPYC, Intel Xeon).", "searches for saddles and their ends with a learned potential, and not DFT (68 atoms): 5 s on one shared H100.", "rev-vdW-DF2 force constants of an adsorbate by finite differences in our DFT code (68 atoms): 302 s on 16 vCPUs (Intel Xeon)."]}